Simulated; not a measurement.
{"formula": "Cd2Zn2TeSe3", "space_group": "C2", "property": "piezoelectric response", "method": {"name": "r²SCAN+rVV10, from the Berry phases and stresses of strained cells, the Born charges and the vibrations at Γ, at 0 K, with the response to a field in r²SCAN", "program": "dft", "known_error": "In our tests of r²SCAN on three crystals like wurtzite, d₃₃ was 2 to 20% from the measured one, and a soft crystal's coefficients, or those whose electrons' and atoms' parts largely cancel, can be much further off."}, "notes": ["The coefficients are the independent ones of one domain, in Voigt's notation, with x along a and y in the plane of a and b. e is for a held strain, and d for a free crystal.", "The values leave out spin–orbit coupling.", "The remaining notes are on the crystal's structure and ground state.", "The gap in r²SCAN+rVV10 is typically 20 to 30% too narrow, by our tests.", "With spin–orbit coupling a gap in r²SCAN+rVV10 is usually too narrow, so it needn't be nearer the real one than the gap without."], "caution": "Some of these results are doubtful; see the notes after them.", "structure": {"cell": {"a": 13.194, "b": 6.001, "c": 6.009, "beta": 116.52}, "sites": [["Cd", "4c", 0.1294, 0, 0.869], ["Zn", "4c", 0.1299, 0.5229, 0.3917], ["Te", "2a", 0, 0.2897, 0], ["Se", "2b", 0, 0.7364, 0.5], ["Se", "4c", 0.2499, 0.2645, 0.7224]], "relaxed_in": "r²SCAN+rVV10", "starting_structure": "a calculated one from the Open Quantum Materials Database"}, "values": {"largest_longitudinal_e_C_per_m2": 0.15, "largest_longitudinal_d_pC_per_N": 2.6, "largest_shear_d_pC_per_N": 4.4, "size_of_hydrostatic_d_pC_per_N": 0.3, "largest_longitudinal_g_mV_m_per_N": 29.1, "largest_thickness_coupling_k2_percent": 0.3, "largest_shear_thickness_coupling_k2_percent": 0.6, "largest_clamped_film_e31f_C_per_m2": 0.13, "largest_harvesting_figure_GPa": 0.2, "e_C_per_m2": {"e14": -0.06, "e16": 0.11, "e21": 0.12, "e22": 0.02, "e23": -0.09, "e25": -0.07, "e34": -0.09, "e36": -0.07}, "d_pC_per_N": {"d14": -2.2, "d16": 3.7, "d21": 1.9, "d22": 0.3, "d23": -1.9, "d25": -2.4, "d34": -3.2, "d36": -2.5}, "elastic_constants_GPa": {"C11": 81.1, "C12": 48.4, "C13": 38.0, "C22": 74.1, "C23": 49.6, "C33": 85.1, "C44": 28.3, "C55": 17.8, "C66": 28.6, "C15": -8.7, "C25": 0.2, "C35": 7.4, "C46": 0.2}}, "ground_state": {"method": "r²SCAN+rVV10", "program": "dft", "energy_above_hull_meV_per_atom": 25, "magnetic_order": "none"}, "notes_on_the_results": {"notes": ["The longitudinal e is largest in size along (x, y, z) = (−0.77, 0.59, 0.24), at +0.15 C/m². Of that, −0.75 comes from the electrons with the atoms held, and +0.90 from the atoms' shifts.", "A plate's most nearly longitudinal thickness vibration has a coupling k² of up to 0.3%, with the plate's normal along (x, y, z) = (−0.77, 0.59, 0.23). Along it, the static permittivity with the cell held is 10.1, and the stiffness against stretching is 94 GPa. A shear thickness vibration's k² is up to 0.6%, with the normal along (x, y, z) = (−0.96, 0.00, 0.29). Its motion is along (x, y, z) = (0.00, 1.00, 0.00), with an e of 0.13 C/m² in size and a stiffness at zero field of 28.5 GPa. The static permittivity along that normal is 10.1.", "In a film that its substrate holds in the plane, the transverse coefficient e₃₁,f, which is the charge on its faces for a stretch in the plane, is up to 0.13 C/m² in size, with the film's normal along (x, y, z) = (−0.78, 0.58, 0.23). With that normal, e₃₁,f is −0.13 C/m² for a stretch along (x, y, z) = (0.47, 0.29, 0.83), against −0.12 for one across that. Of the −0.13, +0.67 comes from the electrons with the atoms held, and −0.80 from the atoms' shifts. The harvesting figure e₃₁,f²/ε is up to 0.2 GPa, with the normal along (x, y, z) = (−0.78, 0.58, 0.23), where the film's relative permittivity is 10.1.", "In size, the largest longitudinal d is 2.6 pC/N, along (x, y, z) = (−0.77, 0.59, 0.23). The largest voltage coefficient g of a plate with electrodes on its faces, which is d over the free crystal's permittivity, both along its normal, is 29.1 mV m/N, along (x, y, z) = (−0.77, 0.59, 0.23). The largest shear coefficient of any cut is 4.4 pC/N in size, with the field along (x, y, z) = (−0.96, 0.00, 0.29), and the shear in a plane that contains the field. The hydrostatic coefficient, which is the polarisation that an equal pressure on all sides gives, is 0.3 pC/N in size. For a field along the polar axis, in whichever sense gives the larger result, the least of the three principal strain coefficients is −2.2 pC/N.", "The electrons' and the atoms' parts largely cancel, so e and the figures that follow from it are rough."]}, "run_times": {"this_property": ["r²SCAN+rVV10 finite-difference Γ-point phonons with their ground state (8 atoms, 120 k-points): 8 s on one H100 GPU.", "r²SCAN DFPT permittivity and Born charges with their ground state (8 atoms, 120 k-points, 8×8×8 k-mesh for the density and further k-points of its own for the field's response): 3.5 min on 16 vCPUs (Intel Xeon).", "r²SCAN+rVV10 single point with Berry-phase polarisation, 5 runs (8 atoms, 6×6×6 k-mesh): 88 s to 1.9 min each on 4 vCPUs (AMD EPYC), summing to 8.1 min.", "r²SCAN+rVV10 single point with Berry-phase polarisation, 4 runs (8 atoms, 6×6×6 k-mesh): 48 to 55 s each on 16 vCPUs (AMD EPYC), summing to 3.5 min.", "Together these used 2.4 vCPU-hours and 8 s of an H100."]}}